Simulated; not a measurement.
{"formula": "Rb3LuP2S8", "space_group": "P2_1", "property": "electric field gradients and quadrupole couplings", "method": {"name": "r²SCAN+rVV10", "program": "dft", "known_error": "In our tests on 74 crystals, 83 quadrupole couplings of various elements lay typically 10% from the measured ones, and within 25% four times in five, though small ones can be far off."}, "notes": ["The gradients are for atoms at rest. Vzz is the tensor's principal value of largest size. A coupling is the size of eQVzz/h, for the isotope's tabulated quadrupole moment Q (Stone, IAEA, INDC(NDS)-0833, 2021). A site's number counts its element's sites in the structure's order.", "Spin–orbit coupling is left out, which can move the gradients at and beside Lu. In our tests it moved some heavy elements' by next to nothing, and Bi's in Bi₂Se₃ by over half.", "The remaining notes are on the crystal's structure and ground state.", "The gap in r²SCAN+rVV10 is typically 20 to 30% too narrow, by our tests."], "caution": "Some of these results are doubtful; see the notes after them.", "values": {"sites": {"Rb1": {"Vzz_1e21_V_per_m2": 2.96, "asymmetry": 0.3, "Vzz_axis": "at 88° to its shortest bond (to S)", "isotope": "87Rb", "quadrupole_coupling_size_MHz": 9.56, "highest_NQR_line_MHz": 4.85}, "Rb2": {"Vzz_1e21_V_per_m2": 2.08, "asymmetry": 0.91, "Vzz_axis": "at 83° to its shortest bond (to S)", "isotope": "87Rb", "quadrupole_coupling_size_MHz": 6.7, "highest_NQR_line_MHz": 3.78}, "Rb3": {"Vzz_1e21_V_per_m2": -3.83, "asymmetry": 0.3, "Vzz_axis": "along b (towards a neighbouring S)", "isotope": "87Rb", "quadrupole_coupling_size_MHz": 12.4, "highest_NQR_line_MHz": 6.27}, "Lu": {"Vzz_1e21_V_per_m2": -12.5, "asymmetry": 0.39, "isotope": "175Lu", "quadrupole_coupling_size_MHz": 1057, "highest_NQR_line_MHz": 223}, "P1": {"Vzz_1e21_V_per_m2": -1.33, "asymmetry": 0.67}, "P2": {"Vzz_1e21_V_per_m2": -0.93, "asymmetry": 0.9}, "S1": {"Vzz_1e21_V_per_m2": 18.9, "asymmetry": 0.03, "isotope": "33S", "quadrupole_coupling_size_MHz": 31.7, "highest_NQR_line_MHz": 15.8}, "S2": {"Vzz_1e21_V_per_m2": 17.0, "asymmetry": 0.27, "isotope": "33S", "quadrupole_coupling_size_MHz": 28.6, "highest_NQR_line_MHz": 14.5}, "S3": {"Vzz_1e21_V_per_m2": 17.2, "asymmetry": 0.39, "isotope": "33S", "quadrupole_coupling_size_MHz": 28.8, "highest_NQR_line_MHz": 14.8}, "S4": {"Vzz_1e21_V_per_m2": 17.9, "asymmetry": 0.29, "isotope": "33S", "quadrupole_coupling_size_MHz": 30.0, "highest_NQR_line_MHz": 15.2}, "S5": {"Vzz_1e21_V_per_m2": 18.4, "asymmetry": 0.14, "isotope": "33S", "quadrupole_coupling_size_MHz": 30.8, "highest_NQR_line_MHz": 15.4}, "S6": {"Vzz_1e21_V_per_m2": 18.4, "asymmetry": 0.18, "isotope": "33S", "quadrupole_coupling_size_MHz": 30.8, "highest_NQR_line_MHz": 15.5}, "S7": {"Vzz_1e21_V_per_m2": 19.0, "asymmetry": 0.3, "isotope": "33S", "quadrupole_coupling_size_MHz": 31.9, "highest_NQR_line_MHz": 16.2}, "S8": {"Vzz_1e21_V_per_m2": 17.0, "asymmetry": 0.24, "isotope": "33S", "quadrupole_coupling_size_MHz": 28.5, "highest_NQR_line_MHz": 14.4}}}, "structure": {"cell": {"a": 9.257, "b": 6.679, "c": 11.706, "beta": 90.5}, "sites": [["Rb", "2a", 0.09, 0, 0.1571], ["Rb", "2a", 0.1226, 0.4995, 0.4002], ["Rb", "2a", 0.3554, 0.4991, 0.9375], ["Lu", "2a", 0.3933, 0.0193, 0.6397], ["P", "2a", 0.149, -0.0014, 0.8259], ["P", "2a", 0.4069, 0.9821, 0.348], ["S", "2a", 0.0523, 0.4939, 0.1104], ["S", "2a", 0.1783, 0.2476, 0.7234], ["S", "2a", 0.1835, 0.7625, 0.7156], ["S", "2a", 0.2242, 0.9949, 0.4461], ["S", "2a", 0.311, -0.0021, 0.9433], ["S", "2a", 0.4015, 0.7386, 0.2428], ["S", "2a", 0.4242, 0.2379, 0.2547], ["S", "2a", 0.4276, 0.4268, 0.5382]], "relaxed_in": "r²SCAN+rVV10", "starting_structure": "a guess, made by putting other elements into another crystal's structure, and relaxing or resizing it with learned potentials"}, "ground_state": {"method": "r²SCAN+rVV10", "program": "dft", "energy_above_hull_meV_per_atom": 0, "magnetic_order": "none"}, "notes_on_the_results": {"notes": ["Where the asymmetry is near 1, Vzz's sign and axis say little."]}, "run_times": {"this_property": ["r²SCAN+rVV10 single point with electric field gradients (28 atoms, 60 k-points): 38 s on 16 vCPUs (Intel Xeon)."]}}